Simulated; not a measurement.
{"formula": "La2YCu6", "space_group": "P6/mmm", "property": "plasma frequency and Fermi velocity", "method": {"name": "r²SCAN", "program": "The DFT code and BoltzTraP2 26.3.1", "known_error": "In our tests on 28 metals, its plasma frequencies missed the measured ones by 13% in the median and were mostly too high, most of all in the magnets Fe and FeSn, at 1.7 and 2.6 times the measured."}, "notes": ["BoltzTraP2 interpolated the bands from 648 irreducible k-points. The sums over the Fermi surface are at 300 K, without spin–orbit coupling. The plasma frequency is Drude's, unscreened. All electrons are taken to have one mean free path λ, which isn't calculated. Correlations that make electrons heavier are left out."], "values": {"plasma_frequency_eV": 4.88, "rms_fermi_velocity_1e5_m_per_s": 5.5, "resistivity_times_mean_free_path_1e-16_ohm_m2": 12.1, "lowest_plasma_frequency_eV": 4.28, "highest_plasma_frequency_eV": 5.15, "resistivity_times_mean_free_path_along_best_axis_1e-16_ohm_m2": 11.3, "resistivity_times_mean_free_path_along_worst_axis_1e-16_ohm_m2": 14.0}, "structure": {"cell": {"a": 7.4, "c": 3.751}, "sites": [["La", "2c", "1/3", "2/3", 0], ["Y", "1a", 0, 0, 0], ["Cu", "6k", 0.3294, 0, 0.5]], "relaxed_in": "r²SCAN", "starting_structure": "a calculated one from the Alexandria database"}, "ground_state": {"method": "r²SCAN", "program": "dft", "energy_above_hull_meV_per_atom": 15, "magnetic_order": "none"}, "notes_on_the_results": {"notes": ["The plasma frequency is 5.15 eV in the ab plane and 4.28 along c, with a root mean square of 4.88. On their own k-mesh, these sums have 0.59 states per eV and atom at the Fermi level.", "The resistivity times λ is 11.3 × 10⁻¹⁶ Ω m² in the ab plane and 14.0 along c, with a harmonic mean of 12.1."]}, "run_times": {"this_property": ["r²SCAN single point with band energies, 2 runs (9 atoms, 297 k-points): 16 s (bands at 56 k-points) and 23 s (bands at 120 k-points) on 4 vCPUs (AMD EPYC).", "r²SCAN single point with band energies, 5 runs (9 atoms, 297 k-points): from 11 s (bands at 320 k-points) to 23 s (bands at 648 k-points) on 16 vCPUs (AMD EPYC), summing to 86 s.", "BoltzTraP2, band interpolation and Boltzmann transport, 4 runs (9 atoms, 8 bands): from 5 s (56 irreducible k-points) to 13 s (648 irreducible k-points) on 4 vCPUs (AMD EPYC), summing to 36 s.", "Together these used 28 vCPU-minutes."]}}